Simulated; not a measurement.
{"formula": "GdTaO4", "space_group": "P2/c", "property": "magnetic ordering temperature, exchange couplings and magnons", "method": {"name": "r²SCAN fit to collinear orders' energies, with a classical Monte Carlo", "program": "The DFT code and UppASD 6.0.2", "known_error": "Our tests had too few crystals with such spins to give its error."}, "notes": ["These values belong to the calculated collinear order, which may well not be the real one, and another order would have others.", "The couplings are from the energies of collinear orders, with the relaxed crystal held. 17 runs were made, in cells of up to 24 atoms. The k-meshes have 30 to 60 points.", "The model leaves out anisotropy, which can hold a collinear order against a small gain.", "The Curie–Weiss temperature is much rougher than an ordering temperature, and can have the wrong sign where couplings compete.", "A coupling's neighbours are the number of such pairs that an atom of its first site has, on average.", "With the same couplings, quantum spins S would have mean-field and Curie–Weiss temperatures (S + 1)/S times as large as these classical ones.", "The model leaves out the spins' dipolar energy, which matters where they order at a few kelvin.", "The values leave out spin–orbit coupling.", "The remaining notes are on the crystal's structure and ground state.", "In a wide-gap oxide of Ti, V, Nb, Ta, Mo or W, the gap in r²SCAN is typically 0 to 15% below the measured edge of absorption, by our tests.", "r²SCAN can choose the wrong magnetic order, or give one to a crystal that really has none."], "caution": "Some of these results are doubtful; see the notes after them.", "structure": {"cell": {"a": 5.167, "b": 5.514, "c": 5.356, "beta": 96.68}, "sites": [["Gd", "2e", 0, 0.2342, 0.25], ["Ta", "2f", 0.5, 0.6914, 0.25], ["O", "4g", 0.2534, 0.0876, 0.604], ["O", "4g", 0.2713, 0.437, 0.9921]], "relaxed_in": "r²SCAN", "starting_structure": "a calculated one from the Materials Project"}, "values": {"neel_temperature_K": null, "mean_field_temperature_K": null, "curie_weiss_temperature_K": -4.8, "model_keeps_the_order": false, "magnon_bandwidth_meV": null, "mean_spins_with_what_they_induce_μB": {"Gd": 7.0}, "chief_couplings": [{"pair": "Gd–Gd", "distance_Å": 3.72, "neighbours": 2, "spins": "opposed", "J_meV": -0.49}, {"pair": "Gd–Gd", "distance_Å": 3.97, "neighbours": 2, "spins": "opposed", "J_meV": -0.14}, {"pair": "Gd–Gd", "distance_Å": 5.36, "neighbours": 2, "spins": "parallel", "J_meV": -0.02}, {"pair": "Gd–Gd", "distance_Å": 6.11, "neighbours": 2, "spins": "opposed", "J_meV": 0.01}, {"pair": "Gd–Gd", "distance_Å": 6.26, "neighbours": 2, "spins": "opposed", "J_meV": 0.02}]}, "measured": ["Measured on GdTaO4 (C2/c): Curie-Weiss temperature -2.77 K (fitted from 50 to 300 K, by magnetic susceptibility, on a polycrystal)."], "ground_state": {"method": "r²SCAN", "program": "dft", "energy_above_hull_meV_per_atom": 0, "magnetic_order": "antiferromagnetic"}, "notes_on_the_results": {"notes": ["They are fitted to E = −Σ J e·e over pairs of unit vectors, so a positive J favours parallel spins. There are 7 couplings, out to 6.3 Å, which take in those of longer bonds. Of the couplings, 2 are too small to tell from none, and taken as none. The fit misses the energies by 0.01 meV per spin, where those energies span 1.3 meV per spin. One of the orders lies 0.06 meV per spin below the calculated order.", "All of one atom's couplings add up to: Gd +1.16 meV. In such a sum each counts as positive where it favours this order. In the model, parallel spins lie 1.2 meV per spin above this order, with the structure held.", "Cooled in UppASD, the model ends in another collinear order, 0.05 meV per spin below this order. That gain is 8.5% of the cooled state's energy. In that state the Gd–Gd pairs at 6.11 Å that are opposed in this order have a mean cosine of +1.00, and the Gd–Gd pairs at 6.26 Å that are opposed in this order have a mean cosine of +1.00.", "In a classical Monte Carlo (UppASD) the cooled state orders at 2.6 K, against 4.9 K in mean field. Since that state isn't the collinear order that was calculated, neither of its temperatures is given as a value."]}, "run_times": {"this_property": ["r²SCAN single point, 9 runs (spin-polarised): from 20 s (12 atoms, 60 k-points) to 53 s (24 atoms, 30 k-points) on 4 vCPUs (AMD EPYC), summing to 5.4 min.", "r²SCAN single point, 8 runs (24 atoms, spin-polarised): from 8 s (36 k-points) to 20 s (30 k-points) on 16 vCPUs, summing to 1.9 min.", "UppASD, classical Heisenberg Monte Carlo temperature scan with the model's ground state (2 spins and 10 couplings per cell, supercells of some thousands of spins): 27 s on 16 vCPUs (AMD EPYC).", "Together these used 60 vCPU-minutes."]}}